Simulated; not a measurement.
{"material": "amorphous Ga₂₂Se₇₈", "family": "selector and phase-change alloys", "design": {"base": "Se", "second": "Ga", "second_percent": 22, "third": null, "third_percent": 0, "fourth": null, "fourth_percent": 0}, "nominal_atomic_percent": {"Ga": 22.0, "Se": 78.0}, "method": "One cell of this glass, which learned potentials quenched from the melt and DFT then relaxed. One cell's values scatter about the glass's. The melts were cooled under a load, which was chosen to bring six trial glasses near their measured densities. So fast a quench leaves more disorder than a real glass has, and the composition may really crystallise or unmix. VASP then calculated the cells in r²SCAN+rVV10 at one k-point, without spin. A cell counts as relaxed if no force is over 0.15 eV/Å. A learned potential proposes how the ions follow a strain or a field, and directions in which it slides are pinned. That can leave one cell's modulus a fifth too high. The moduli are Voigt's averages, an upper bound. Neighbours are counted within 0.4 Å of the sum of their covalent radii but not across four-membered rings, and their means are over the atoms. The mean bond length averages each kind of bond's median. The formation energy is from the elements' crystals and molecules, whose runs had their own cutoff and k-meshes, with no correction. The electrons' responses are plain r²SCAN's. The spectrum is of independent electrons on a finer mesh, with the empty bands raised by HSE06's shift. Tauc's line is fitted where α is 100,000 to 400,000 per cm. The index is at 1550 nm, from that spectrum alone. The index leaves out the defects' absorption, below the Tauc gap or under 0.25 eV in r²SCAN. A nearly gapless cell's index can be a fifth from the others'.", "check_against_measurements": {"summary": "Against measurements on chalcogenide films and glasses, this method's mean error, and its root-mean-square error in a change, were: density 3% low and 4% (32 cases, and 1 with no value); Young's modulus 14% low and 20% (32 cases); index 7% high and 11% (18 cases); dielectric constant κ 4% high and 24% (8 cases, and 2 with no value); Tauc gap 22% low and 29% (27 cases). Over amorphous materials of all sorts, they were 1% high and 2% for 50 bond lengths, and 1% high and 13% for 53 coordination numbers. Between like materials the Tauc gap did no better than predicting no change. There were too few cases to judge dielectric constant κ. No formation energy or thermal conductivity was compared.", "properties": {"density": {"bar": "met", "least_change_taken_as_resolved": "10%"}, "Young's modulus": {"bar": "missed, with an error in a change of 20%, against a bar of 13% and 44% for predicting no change", "least_change_taken_as_resolved": "22%"}, "refractive index": {"bar": "missed, with an error in a change of 11%, against a bar of 3.5% and 22% for predicting no change", "least_change_taken_as_resolved": "13%"}, "mean bond length": {"bar": "missed, with an error in a change of 2.7% among films, against a bar of 2% and 22% for predicting no change", "least_change_taken_as_resolved": "4%"}, "mean coordination number": {"bar": "missed, with an error in a change of 13% (15% among films), against a bar of 10% and 69% for predicting no change", "least_change_taken_as_resolved": "17%"}}, "failed": {"Tauc gap, between like materials": "an error in a change of 29%, against a bar of 9% and 24% for predicting no change"}}, "atoms_in_the_cell": {"Ga": 22, "Se": 78}, "density_g_per_cm3": 4.457, "mean_coordination": 2.58, "mean_bond_length_angstrom": 2.403, "formation_energy_ev_per_atom": -0.253, "failures": ["It gave no elastic constants. The learned potential, which proposes the ions' moves, kept sliding into other minima."], "structure_from_the_learned_potential": {"cubic_cell_side_angstrom": 14.14, "positions_angstrom": {"Ga": [[13.075, 13.509, 8.93], [5.638, 3.557, 5.292], [1.033, 2.22, 7.297], [8.69, 3.109, 12.072], [7.821, 2.227, 8.021], [10.988, 8.37, 3.25], [5.78, 1.969, 11.263], [2.853, 10.479, 6.322], [9.467, 1.813, 5.221], [10.263, 3.094, 2.019], [13.871, 14.112, 11.905], [0.508, 5.727, 8.76], [11.068, 12.071, 10.741], [8.026, 0.52, 2.271], [12.517, 7.501, 11.387], [10.176, 5.619, 13.372], [4.251, 1.639, 7.95], [11.581, 2.811, 7.783], [13.942, 7.545, 2.696], [6.152, 0.003, 5.359], [13.687, 10.182, 5.158], [11.228, 5.952, 7.981]], "Se": [[4.66, 11.089, 7.795], [0.622, 2.047, 12.687], [7.159, 7.607, 0.797], [9.547, 6.441, 2.943], [9.73, 13.204, 1.3], [5.084, 2.99, 13.323], [3.946, 10.018, 9.79], [1.549, 3.707, 5.459], [3.118, 10.511, 0.244], [5.815, 13.992, 1.512], [3.437, 6.689, 6.874], [1.439, 7.069, 12.109], [2.528, 11.878, 12.521], [9.522, 9.982, 4.261], [8.436, 13.882, 4.585], [11.146, 5.347, 1.526], [7.659, 8.479, 4.352], [0.867, 10.764, 3.171], [4.707, 3.908, 7.481], [14.134, 1.963, 0.793], [12.743, 13.055, 3.225], [6.308, 9.042, 2.555], [0.709, 10.368, 7.215], [9.247, 9.092, 7.785], [13.541, 12.632, 13.796], [3.989, 8.61, 13.374], [12.349, 8.688, 1.343], [11.17, 1.96, 0.063], [11.809, 11.512, 8.58], [2.515, 0.405, 6.975], [0.477, 3.416, 9.324], [1.175, 5.842, 6.311], [8.271, 11.369, 1.562], [6.908, 14.055, 11.417], [4.369, 4.579, 2.107], [7.436, 8.964, 9.331], [11.681, 0.293, 10.813], [8.023, 3.627, 6.03], [9.036, 11.241, 11.687], [11.878, 11.844, 5.024], [2.135, 13.879, 2.623], [11.16, 3.486, 12.325], [12.228, 11.003, 12.742], [3.708, 8.38, 5.337], [4.911, 1.602, 4.154], [12.039, 4.563, 6.225], [13.772, 5.599, 12.202], [7.937, 4.883, 13.484], [6.295, 0.324, 7.815], [11.401, 2.16, 3.89], [8.605, 0.82, 12.806], [6.511, 12.169, 0.219], [3.571, 1.688, 10.361], [7.298, 3.485, 10.052], [10.775, 4.215, 9.562], [2.106, 1.95, 1.892], [3.578, 11.57, 4.293], [6.338, 8.865, 13.166], [7.59, 11.211, 9.84], [9.248, 6.931, 7.005], [0.458, 5.272, 2.254], [7.929, 2.878, 2.246], [3.068, 4.102, 10.474], [2.573, 5.845, 1.332], [12.933, 7.446, 8.877], [9.883, 1.057, 7.592], [10.255, 7.496, 11.958], [4.519, 11.725, 11.305], [13.09, 0.983, 7.052], [12.813, 7.899, 4.887], [0.543, 13.962, 4.33], [2.422, 6.813, 9.938], [4.751, 4.921, 12.08], [1.914, 8.718, 2.792], [13.942, 9.351, 12.039], [5.804, 11.788, 5.058], [5.451, 5.553, 3.941], [1.042, 13.415, 10.045]]}}, "structure_relaxed_by_dft": {"cubic_cell_side_angstrom": 14.205, "positions_angstrom": {"Ga": [[13.018, 13.665, 8.99], [5.632, 3.517, 5.176], [1.011, 2.29, 7.342], [8.643, 3.299, 12.139], [7.769, 2.279, 7.916], [11.028, 8.452, 3.291], [5.862, 1.875, 11.066], [2.959, 10.346, 6.44], [9.534, 1.782, 5.234], [10.374, 3.1, 2.021], [13.791, 14.046, 12.006], [0.633, 5.825, 8.74], [11.108, 12.021, 10.785], [8.205, 0.44, 2.239], [12.693, 7.485, 11.503], [10.208, 5.65, 13.493], [4.244, 1.556, 7.873], [11.559, 2.876, 7.763], [13.998, 7.62, 2.797], [6.238, 14.183, 5.265], [13.802, 10.202, 5.27], [11.435, 5.958, 8.033]], "Se": [[4.555, 11.333, 8.029], [0.679, 1.869, 12.7], [6.791, 7.563, 0.935], [9.52, 6.568, 2.963], [9.766, 13.194, 1.077], [5.317, 2.789, 13.268], [3.792, 10.355, 9.991], [1.601, 3.75, 5.501], [3.103, 10.575, 0.346], [5.916, 14.052, 1.442], [3.544, 6.745, 6.898], [1.565, 7.022, 12.146], [2.802, 12.283, 12.842], [9.591, 10.109, 4.308], [8.53, 13.893, 4.542], [11.147, 5.41, 1.589], [7.764, 8.578, 4.422], [0.994, 10.795, 3.275], [4.783, 3.813, 7.436], [0.113, 2.149, 0.744], [12.913, 12.937, 3.154], [6.253, 9.114, 2.689], [0.796, 10.261, 7.314], [9.542, 8.988, 8.51], [13.516, 12.544, 13.875], [3.91, 8.81, 13.32], [12.451, 8.792, 1.421], [11.308, 1.922, 0.124], [11.845, 11.583, 8.581], [2.42, 0.42, 6.968], [0.545, 3.516, 9.39], [1.28, 5.922, 6.281], [8.372, 11.378, 1.571], [7.16, 14.153, 11.552], [4.287, 4.532, 2.039], [7.266, 9.512, 8.746], [11.588, 0.207, 10.934], [8.024, 3.619, 5.901], [9.0, 11.136, 11.551], [12.044, 11.942, 5.076], [2.088, 13.841, 2.287], [11.112, 3.431, 12.479], [12.222, 10.9, 12.809], [4.034, 8.428, 5.428], [4.923, 1.53, 4.079], [12.017, 4.6, 6.182], [13.947, 5.583, 12.302], [7.886, 5.197, 13.345], [6.321, 0.284, 7.729], [11.458, 2.097, 3.892], [8.053, 1.222, 13.311], [6.363, 12.019, 0.44], [3.614, 1.511, 10.325], [7.339, 3.512, 10.007], [11.021, 4.261, 9.656], [2.214, 1.915, 1.828], [3.389, 12.009, 4.714], [6.295, 8.909, 13.328], [7.7, 11.642, 9.659], [9.397, 7.068, 7.245], [0.39, 5.316, 2.402], [8.02, 2.802, 1.994], [3.277, 4.005, 10.299], [2.434, 5.774, 1.311], [13.096, 7.486, 8.956], [9.861, 1.12, 7.618], [10.425, 7.547, 12.08], [4.679, 11.976, 11.53], [13.116, 1.064, 7.124], [12.848, 7.973, 4.98], [0.669, 13.84, 4.18], [2.58, 6.737, 9.976], [4.148, 4.609, 12.443], [1.966, 8.734, 2.832], [14.032, 9.418, 12.088], [5.72, 11.838, 4.909], [5.449, 5.504, 3.83], [0.87, 13.339, 10.129]]}}, "run_times": ["melt and quench on a learned NEP in LAMMPS, and an anneal on PET-MAD-S 1.6, 6 runs (100 atoms): 743 to 1,315 s each on 4 vCPUs (AMD EPYC, Intel Xeon).", "r²SCAN+rVV10 relaxation in VASP, 6 runs (100 atoms): 641 to 1,743 s each on 16 vCPUs (AMD EPYC, Intel Xeon).", "a step, with no result, 4 runs: 137 to 178 s each on 16 vCPUs (AMD EPYC).", "r²SCAN+rVV10 elastic constants in VASP, 5 runs (100 atoms): 860 to 2,572 s each on 16 vCPUs (AMD EPYC, Intel Xeon).", "HSE06 levels in VASP, 4 runs (100 atoms): 172 to 1,348 s each on 16 vCPUs (AMD EPYC).", "r²SCAN optical spectrum in VASP, 4 runs (100 atoms): 423 to 1,088 s each on 16 vCPUs (AMD EPYC, Intel Xeon).", "r²SCAN+rVV10 elastic constants in VASP, with no result: 298 s on 16 vCPUs (AMD EPYC)."]}